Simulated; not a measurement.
{"material": "amorphous Al₀.₉Ga₀.₁O₁.₅ on InAlAs₂", "family": "amorphous insulators on silicon, germanium and other cubic channels", "design": {"channel": "InAlAs2", "host": "Al", "guest": "Ga", "share": 0.1, "nitrogen": 0}, "what": "one periodic stack of amorphous Al₀.₉Ga₀.₁O₁.₅ and InAlAs₂(001), with two interfaces", "formula": "Al85Ga7In24As40O114", "method": "A stack is periodic, with two abrupt interfaces on InAlAs₂(001), and has no native oxide, interlayer, hydrogen or fixed charge. Both of the channel's faces end in Al and In. The insulator has just enough extra anions to take the electrons of the faces' cut bonds. The channel is an unstrained, ordered cell of eight atoms, and not a random alloy. The insulator was melted and quenched between the faces by the learned potential PET-MAD, with every mass set to 25 u, under restraints that keep the channel whole, its back bonds free of anions, the anions apart and the film unpolarised. Then r²SCAN relaxed it for up to about eight steps at one k-point, with the channel's inner planes held, and lined up the two sides by the potentials at their atoms. The insulator's edges are medians over 6 cells of the glass alone, which PET-MAD quenched and r²SCAN relaxed. They are from PBE0 with 1/ε∞ of exact exchange, in one snapshot of PET-MAD's zero-point and 300 K vibrations. The channel's edges are HSE06's at r²SCAN's lattice, with the valence edge raised as spin–orbit coupling raises r²SCAN's. The code is our DFT code, but for the channel's lattice and spin–orbit shift and the glass's ε∞, which are VASP's.", "check_against_measurements": {"summary": "This method failed its check, against internal photoemission from one group on 12 channels and photoemission from seven groups on silicon. Between channels, a change in the insulator's conduction edge over the channel's valence edge was 0.68 eV off (root mean square), where 0.5 was allowed and predicting no change gives 0.70. A change of insulator was 0.69 eV off for electrons, against 0.64, and 0.87 for holes, against 0.92. Without silica, both were about twice as far off as predicting no change. Against internal photoemission, the conduction edges of insulators other than silica lay 0.5 eV too low on silicon, on average, and 0.5 eV too high on germanium. Barriers for holes were 0.7 eV too high on average, and Al₂O₃'s and HfO₂'s on silicon 0.9 to 2.3 eV too high. Nine of the alloy channels weren't compared, SiGe among them. The channel's gap, which the barrier for electrons subtracts, is unchecked, as are the density, the permittivity and the bonds.", "properties": {}}, "caveats": ["The potential feels no long-range field, and it sets where the ions near the interface end up, and so the interface's dipole. Melting eight pairs again in r²SCAN moved their mean barriers by up to 0.7 eV, and the standard errors leave that out.", "A stack has a gap if r²SCAN gives it over 0.3 eV at its one k-point. The others are averaged in, and the mean is unsound if they are the majority.", "By our own rule, a cell is partly crystallised if its cations' strongest Bragg peak is over half a perfect crystal's. Glassy ones have 0.15 to 0.4 of it, and some lie between.", "The hybrid's gaps of these glasses can miss those of real films by about 2 eV either way. Silica's is 9.9 eV against a measured 8.9 (Afanas'ev and Stesmans, 2000)."], "against_photoemission": "This very pair wasn't compared. In the check's Al₂O₃ on InAlAs₂, the insulator's conduction edge over the channel's valence edge is 0.50 eV below one group's measured value, and the barrier for holes is 1.56 eV above what follows from that group's gap of the insulator. This design may miss by another amount.", "this_stack": {"electron_barrier_ev": 1.192, "hole_barrier_ev": 4.244, "r2scan_gap_at_one_k_point_ev": 1.831}, "mean_of_all_stacks": {"electron_barrier_ev": 1.444, "hole_barrier_ev": 3.992, "percent_with_a_gap": 100.0}, "partly_crystallised": false, "strongest_bragg_peak_of_the_cations": 0.178, "mean_atom_of_the_channel_faces": {"bonds_to_insulator_anions": 2.312, "bonds_to_insulator_cations": 0.562, "bonds_along_the_face": 0.0, "share_with_under_four_bonds": 0.062}, "largest_force_left_ev_angstrom": 0.071, "quench_ps": 13.8, "structure_from_learned_potential": {"lattice_angstrom": [[11.771, 0.0, 0.0], [0.0, 11.771, 0.0], [0.0, 0.0, 32.795]], "sites_fractional": [["Al", 0.0206, 0.0136, 0.4456], ["In", 0.212, 0.2445, 0.4409], ["Al", 0.9663, 0.5355, 0.4605], ["In", 0.2684, 0.7513, 0.4482], ["Al", 0.4762, 0.9942, 0.4431], ["In", 0.7745, 0.2239, 0.4586], ["Al", 0.5545, 0.5198, 0.4448], ["In", 0.739, 0.7657, 0.4411], ["As", 0.0885, 0.3927, 0.4044], ["As", 0.3828, 0.1445, 0.4039], ["As", 0.1251, 0.8719, 0.4043], ["As", 0.3965, 0.6146, 0.4059], ["As", 0.6384, 0.3632, 0.4057], ["As", 0.8991, 0.131, 0.4005], ["As", 0.6044, 0.886, 0.3982], ["As", 0.8901, 0.6437, 0.4036], ["Al", 0.0042, 0.2575, 0.357], ["In", 0.2556, 0.0044, 0.3593], ["Al", 0.0084, 0.7569, 0.3581], ["In", 0.2467, 0.4961, 0.3609], ["Al", 0.5087, 0.2591, 0.3594], ["In", 0.7555, 0.0081, 0.3592], ["Al", 0.4978, 0.7477, 0.3579], ["In", 0.7555, 0.502, 0.36], ["As", 0.1142, 0.125, 0.3141], ["As", 0.3858, 0.375, 0.3141], ["As", 0.1142, 0.625, 0.3141], ["As", 0.3858, 0.875, 0.3141], ["As", 0.6142, 0.125, 0.3141], ["As", 0.8858, 0.375, 0.3141], ["As", 0.6142, 0.625, 0.3141], ["As", 0.8858, 0.875, 0.3141], ["Al", 0.0, 0.0, 0.2692], ["In", 0.25, 0.25, 0.2692], ["Al", 0.0, 0.5, 0.2692], ["In", 0.25, 0.75, 0.2692], ["Al", 0.5, 0.0, 0.2692], ["In", 0.75, 0.25, 0.2692], ["Al", 0.5, 0.5, 0.2692], ["In", 0.75, 0.75, 0.2692], ["As", 0.1142, 0.375, 0.2243], ["As", 0.3858, 0.125, 0.2243], ["As", 0.1142, 0.875, 0.2243], ["As", 0.3858, 0.625, 0.2243], ["As", 0.6142, 0.375, 0.2243], ["As", 0.8858, 0.125, 0.2243], ["As", 0.6142, 0.875, 0.2243], ["As", 0.8858, 0.625, 0.2243], ["Al", 0.0, 0.25, 0.1795], ["In", 0.25, 0.0, 0.1795], ["Al", 0.0, 0.75, 0.1795], ["In", 0.25, 0.5, 0.1795], ["Al", 0.5, 0.25, 0.1795], ["In", 0.75, 0.0, 0.1795], ["Al", 0.5, 0.75, 0.1795], ["In", 0.75, 0.5, 0.1795], ["As", 0.1142, 0.125, 0.1346], ["As", 0.3858, 0.375, 0.1346], ["As", 0.1142, 0.625, 0.1346], ["As", 0.3858, 0.875, 0.1346], ["As", 0.6142, 0.125, 0.1346], ["As", 0.8858, 0.375, 0.1346], ["As", 0.6142, 0.625, 0.1346], ["As", 0.8858, 0.875, 0.1346], ["Al", 0.0032, 0.9958, 0.0885], ["In", 0.2642, 0.2342, 0.0901], ["Al", 0.9983, 0.4997, 0.0885], ["In", 0.2496, 0.7495, 0.0884], ["Al", 0.5056, 0.9942, 0.0904], ["In", 0.7494, 0.2577, 0.0865], ["Al", 0.5066, 0.4988, 0.0888], ["In", 0.7594, 0.7434, 0.0885], ["As", 0.1176, 0.3612, 0.0511], ["As", 0.4011, 0.1136, 0.0423], ["As", 0.1183, 0.8704, 0.04], ["As", 0.3955, 0.6307, 0.0444], ["As", 0.6104, 0.3787, 0.0395], ["As", 0.8901, 0.1223, 0.0448], ["As", 0.6145, 0.8654, 0.0477], ["As", 0.8914, 0.6247, 0.0376], ["Al", 0.0479, 0.2087, 0.0053], ["In", 0.2731, 0.982, 0.9973], ["Al", 0.9774, 0.7811, 0.9922], ["In", 0.2746, 0.4718, 0.014], ["Al", 0.4943, 0.238, 0.9889], ["In", 0.7266, 0.0136, 0.0055], ["Al", 0.5084, 0.748, 0.9947], ["In", 0.7202, 0.5328, 0.9951], ["O", 0.0594, 0.3665, 0.7427], ["O", 0.2577, 0.1085, 0.8715], ["Al", 0.8034, 0.2632, 0.8309], ["O", 0.2666, 0.5098, 0.5419], ["O", 0.6671, 0.9489, 0.9433], ["Al", 0.8366, 0.4289, 0.9037], ["Al", 0.2856, 0.2263, 0.8397], ["O", 0.7187, 0.4106, 0.5405], ["O", 0.4861, 0.9238, 0.6271], ["Al", 0.3947, 0.7181, 0.8948], ["O", 0.921, 0.9099, 0.8926], ["O", 0.3039, 0.0806, 0.63], ["Al", 0.4114, 0.0036, 0.6597], ["Al", 0.0537, 0.9792, 0.775], ["Al", 0.6332, 0.483, 0.6754], ["O", 0.5707, 0.7766, 0.719], ["Al", 0.5792, 0.5655, 0.8191], ["Al", 0.2849, 0.4057, 0.6533], ["O", 0.4372, 0.2133, 0.9342], ["Al", 0.8117, 0.9196, 0.9319], ["O", 0.185, 0.3139, 0.6264], ["O", 0.1979, 0.9852, 0.7625], ["O", 0.5067, 0.4332, 0.8266], ["O", 0.5885, 0.0657, 0.5679], ["O", 0.9958, 0.8635, 0.749], ["O", 0.8758, 0.8806, 0.979], ["Al", 0.0624, 0.4769, 0.7067], ["Al", 0.0525, 0.5215, 0.864], ["Al", 0.8409, 0.6236, 0.6789], ["O", 0.1926, 0.5019, 0.6783], ["Al", 0.8784, 0.4273, 0.6318], ["O", 0.6588, 0.0315, 0.7414], ["Al", 0.2103, 0.6431, 0.7009], ["O", 0.7063, 0.8719, 0.5875], ["Al", 0.6616, 0.0741, 0.682], ["O", 0.9266, 0.2233, 0.6949], ["O", 0.8288, 0.0847, 0.9384], ["O", 0.8524, 0.5031, 0.5879], ["Al", 0.6583, 0.7964, 0.5441], ["Al", 0.7347, 0.0367, 0.5889], ["O", 0.538, 0.2617, 0.756], ["Al", 0.1802, 0.1287, 0.9275], ["O", 0.6297, 0.2314, 0.5001], ["O", 0.0162, 0.976, 0.6814], ["O", 0.6297, 0.17, 0.979], ["O", 0.4497, 0.868, 0.9708], ["O", 0.1147, 0.1542, 0.5602], ["Al", 0.1966, 0.3939, 0.7895], ["O", 0.9314, 0.6566, 0.7919], ["O", 0.7913, 0.6855, 0.6331], ["O", 0.8166, 0.4125, 0.8489], ["O", 0.9443, 0.5076, 0.6724], ["Al", 0.2937, 0.6609, 0.5523], ["O", 0.1875, 0.7158, 0.8012], ["O", 0.0955, 0.603, 0.7341], ["Al", 0.0578, 0.2577, 0.5997], ["Al", 0.8007, 0.2402, 0.6618], ["O", 0.1758, 0.1654, 0.7011], ["O", 0.667, 0.6117, 0.8609], ["O", 0.1688, 0.5899, 0.8817], ["O", 0.3979, 0.4498, 0.9056], ["O", 0.347, 0.2839, 0.6779], ["Al", 0.6732, 0.8868, 0.7269], ["O", 0.805, 0.2974, 0.9256], ["Ga", 0.8117, 0.5764, 0.8303], ["O", 0.8398, 0.2474, 0.777], ["Al", 0.3763, 0.479, 0.8556], ["O", 0.2113, 0.2866, 0.9233], ["Al", 0.6863, 0.1865, 0.7578], ["O", 0.6093, 0.6612, 0.9686], ["Al", 0.0104, 0.9858, 0.6261], ["Al", 0.0814, 0.6268, 0.7874], ["O", 0.8565, 0.5041, 0.4957], ["O", 0.4676, 0.3438, 0.5566], ["O", 0.2468, 0.99, 0.934], ["O", 0.9089, 0.7269, 0.7056], ["O", 0.5039, 0.4774, 0.7009], ["O", 0.5149, 0.8405, 0.5426], ["O", 0.6658, 0.2268, 0.8122], ["Al", 0.3175, 0.7606, 0.8182], ["O", 0.7488, 0.3899, 0.658], ["O", 0.7154, 0.584, 0.7047], ["O", 0.6904, 0.6473, 0.5482], ["O", 0.3737, 0.9092, 0.7011], ["O", 0.0233, 0.9889, 0.8242], ["O", 0.5378, 0.7633, 0.9032], ["Al", 0.8904, 0.7611, 0.7581], ["Al", 0.9222, 0.1965, 0.9209], ["O", 0.3988, 0.6328, 0.8468], ["O", 0.1563, 0.1297, 0.9831], ["O", 0.4224, 0.7079, 0.6499], ["Al", 0.968, 0.0379, 0.8677], ["O", 0.8726, 0.988, 0.609], ["Ga", 0.2247, 0.0409, 0.5798], ["O", 0.7374, 0.8362, 0.5009], ["O", 0.7766, 0.0582, 0.5379], ["O", 0.6627, 0.6165, 0.4611], ["O", 0.029, 0.3752, 0.5594], ["O", 0.3443, 0.6623, 0.7218], ["Al", 0.4898, 0.9584, 0.5773], ["Ga", 0.9312, 0.7476, 0.9012], ["O", 0.3196, 0.8323, 0.8676], ["Al", 0.8083, 0.9697, 0.4968], ["O", 0.7139, 0.0522, 0.4665], ["O", 0.6343, 0.1769, 0.8892], ["Al", 0.5313, 0.29, 0.8104], ["Al", 0.3977, 0.8894, 0.5108], ["O", 0.7451, 0.7881, 0.7592], ["Al", 0.9594, 0.2524, 0.747], ["O", 0.3696, 0.8971, 0.4572], ["Al", 0.3524, 0.3386, 0.9344], ["O", 0.7249, 0.1288, 0.6349], ["Ga", 0.1367, 0.4464, 0.5231], ["O", 0.5036, 0.0168, 0.4944], ["O", 0.4635, 0.0005, 0.8951], ["Al", 0.2358, 0.1933, 0.6543], ["Ga", 0.8078, 0.8489, 0.6309], ["O", 0.7812, 0.7664, 0.9152], ["O", 0.9151, 0.2891, 0.6202], ["O", 0.1326, 0.9286, 0.6008], ["O", 0.5164, 0.6098, 0.7717], ["Al", 0.6271, 0.0875, 0.5141], ["O", 0.5593, 0.4695, 0.4951], ["O", 0.3194, 0.6894, 0.9389], ["O", 0.5095, 0.1033, 0.6804], ["Al", 0.0965, 0.378, 0.9386], ["Al", 0.0356, 0.1199, 0.6906], ["O", 0.098, 0.1206, 0.4706], ["O", 0.3586, 0.1079, 0.7465], ["O", 0.8832, 0.1702, 0.8627], ["O", 0.7592, 0.5332, 0.9303], ["Ga", 0.444, 0.211, 0.7155], ["Al", 0.5349, 0.9008, 0.9281], ["O", 0.0007, 0.2793, 0.9607], ["O", 0.3058, 0.4543, 0.7603], ["Al", 0.316, 0.9724, 0.8875], ["O", 0.389, 0.8531, 0.7858], ["O", 0.93, 0.6169, 0.8681], ["O", 0.2073, 0.2359, 0.7923], ["O", 0.0872, 0.4896, 0.8119], ["O", 0.1708, 0.3094, 0.4994], ["O", 0.9792, 0.815, 0.6358], ["O", 0.0442, 0.1149, 0.9058], ["Al", 0.2067, 0.1352, 0.7524], ["Al", 0.6678, 0.6656, 0.9146], ["Al", 0.7021, 0.5394, 0.5072], ["O", 0.7279, 0.9241, 0.6775], ["Al", 0.6487, 0.6606, 0.7475], ["O", 0.2718, 0.3795, 0.8393], ["Al", 0.434, 0.7679, 0.6967], ["O", 0.0363, 0.722, 0.9446], ["Al", 0.4941, 0.1487, 0.8895], ["Al", 0.0583, 0.213, 0.512], ["O", 0.3467, 0.9785, 0.5532], ["Al", 0.4653, 0.5999, 0.6209], ["O", 0.7102, 0.5684, 0.788], ["Al", 0.8756, 0.3986, 0.5385], ["O", 0.1967, 0.6955, 0.5893], ["O", 0.9971, 0.4225, 0.9004], ["Al", 0.3425, 0.9535, 0.7524], ["O", 0.9399, 0.9405, 0.4792], ["Ga", 0.1779, 0.6353, 0.9341], ["Al", 0.5851, 0.3491, 0.5265], ["O", 0.0858, 0.5549, 0.4887], ["O", 0.3771, 0.4733, 0.6213], ["O", 0.3838, 0.352, 0.9866], ["O", 0.0685, 0.132, 0.635], ["Al", 0.3902, 0.4605, 0.5667], ["O", 0.3061, 0.7594, 0.5121], ["O", 0.4371, 0.2107, 0.8419], ["O", 0.609, 0.5481, 0.6257], ["O", 0.1504, 0.7612, 0.6753], ["Al", 0.7305, 0.5908, 0.5958], ["Al", 0.0171, 0.8289, 0.6926], ["O", 0.1621, 0.4959, 0.9619], ["Al", 0.708, 0.1792, 0.9335], ["O", 0.7104, 0.2067, 0.7048], ["Al", 0.1262, 0.7847, 0.62], ["Al", 0.417, 0.5352, 0.7402], ["O", 0.4337, 0.6111, 0.5681], ["O", 0.0336, 0.1188, 0.751], ["O", 0.912, 0.2695, 0.5066]]}, "structure_after_r2scan": {"lattice_angstrom": [[11.771, 0.0, 0.0], [0.0, 11.771, 0.0], [0.0, 0.0, 32.795]], "sites_fractional": [["Al", 0.0121, 0.0093, 0.4463], ["In", 0.2051, 0.2399, 0.443], ["Al", 0.957, 0.5312, 0.462], ["In", 0.2605, 0.7474, 0.4491], ["Al", 0.4695, 0.989, 0.4448], ["In", 0.763, 0.2204, 0.4589], ["Al", 0.5496, 0.5183, 0.446], ["In", 0.733, 0.7635, 0.4431], ["As", 0.0856, 0.3897, 0.4052], ["As", 0.3787, 0.1429, 0.4059], ["As", 0.1195, 0.8695, 0.4051], ["As", 0.3929, 0.6139, 0.4069], ["As", 0.6339, 0.3615, 0.4067], ["As", 0.8929, 0.1292, 0.4015], ["As", 0.6001, 0.884, 0.3994], ["As", 0.8852, 0.6435, 0.4052], ["Al", 0.0007, 0.2543, 0.3576], ["In", 0.2528, 0.0023, 0.36], ["Al", 0.0048, 0.754, 0.3583], ["In", 0.2449, 0.4942, 0.3613], ["Al", 0.5053, 0.2561, 0.3596], ["In", 0.7522, 0.0044, 0.3594], ["Al", 0.4958, 0.746, 0.3583], ["In", 0.7539, 0.5001, 0.3608], ["As", 0.1142, 0.125, 0.3141], ["As", 0.3858, 0.375, 0.3141], ["As", 0.1142, 0.625, 0.3141], ["As", 0.3858, 0.875, 0.3141], ["As", 0.6142, 0.125, 0.3141], ["As", 0.8858, 0.375, 0.3141], ["As", 0.6142, 0.625, 0.3141], ["As", 0.8858, 0.875, 0.3141], ["Al", 0.0, 0.0, 0.2692], ["In", 0.25, 0.25, 0.2692], ["Al", 0.0, 0.5, 0.2692], ["In", 0.25, 0.75, 0.2692], ["Al", 0.5, 0.0, 0.2692], ["In", 0.75, 0.25, 0.2692], ["Al", 0.5, 0.5, 0.2692], ["In", 0.75, 0.75, 0.2692], ["As", 0.1142, 0.375, 0.2243], ["As", 0.3858, 0.125, 0.2243], ["As", 0.1142, 0.875, 0.2243], ["As", 0.3858, 0.625, 0.2243], ["As", 0.6142, 0.375, 0.2243], ["As", 0.8858, 0.125, 0.2243], ["As", 0.6142, 0.875, 0.2243], ["As", 0.8858, 0.625, 0.2243], ["Al", 0.0, 0.25, 0.1795], ["In", 0.25, 0.0, 0.1795], ["Al", 0.0, 0.75, 0.1795], ["In", 0.25, 0.5, 0.1795], ["Al", 0.5, 0.25, 0.1795], ["In", 0.75, 0.0, 0.1795], ["Al", 0.5, 0.75, 0.1795], ["In", 0.75, 0.5, 0.1795], ["As", 0.1142, 0.125, 0.1346], ["As", 0.3858, 0.375, 0.1346], ["As", 0.1142, 0.625, 0.1346], ["As", 0.3858, 0.875, 0.1346], ["As", 0.6142, 0.125, 0.1346], ["As", 0.8858, 0.375, 0.1346], ["As", 0.6142, 0.625, 0.1346], ["As", 0.8858, 0.875, 0.1346], ["Al", 0.0013, 0.9961, 0.0889], ["In", 0.2607, 0.2375, 0.0906], ["Al", 0.9963, 0.501, 0.0888], ["In", 0.2468, 0.7509, 0.0891], ["Al", 0.5029, 0.996, 0.0905], ["In", 0.7464, 0.2589, 0.0875], ["Al", 0.5035, 0.4994, 0.0891], ["In", 0.757, 0.7448, 0.089], ["As", 0.1119, 0.3614, 0.0514], ["As", 0.3924, 0.1127, 0.0432], ["As", 0.1103, 0.8671, 0.0404], ["As", 0.3898, 0.6302, 0.0454], ["As", 0.604, 0.3757, 0.0402], ["As", 0.8844, 0.1219, 0.0463], ["As", 0.6117, 0.8665, 0.0481], ["As", 0.8855, 0.623, 0.038], ["Al", 0.0399, 0.2078, 0.007], ["In", 0.2651, 0.9788, 0.9987], ["Al", 0.9638, 0.7812, 0.9938], ["In", 0.2667, 0.474, 0.0141], ["Al", 0.4817, 0.2357, 0.9904], ["In", 0.7231, 0.0154, 0.0058], ["Al", 0.5017, 0.7498, 0.9975], ["In", 0.7103, 0.5327, 0.9973], ["O", 0.043, 0.361, 0.7457], ["O", 0.2406, 0.1039, 0.8726], ["Al", 0.7863, 0.2575, 0.8334], ["O", 0.2516, 0.5048, 0.5447], ["O", 0.651, 0.9444, 0.9438], ["Al", 0.8209, 0.4244, 0.9058], ["Al", 0.2692, 0.2224, 0.8415], ["O", 0.7085, 0.4055, 0.5426], ["O", 0.4709, 0.9211, 0.6284], ["Al", 0.3761, 0.7134, 0.8969], ["O", 0.9022, 0.9057, 0.8936], ["O", 0.2866, 0.0742, 0.6325], ["Al", 0.3954, 0.9984, 0.6613], ["Al", 0.0387, 0.9727, 0.7774], ["Al", 0.6174, 0.4771, 0.6774], ["O", 0.5536, 0.7727, 0.7219], ["Al", 0.5625, 0.5609, 0.8209], ["Al", 0.2686, 0.4, 0.6549], ["O", 0.4233, 0.2089, 0.9355], ["Al", 0.794, 0.9131, 0.933], ["O", 0.1686, 0.3087, 0.6281], ["O", 0.1822, 0.9803, 0.7646], ["O", 0.4894, 0.4291, 0.8283], ["O", 0.5769, 0.0623, 0.5696], ["O", 0.9812, 0.8572, 0.7513], ["O", 0.8602, 0.8786, 0.9804], ["Al", 0.0463, 0.4707, 0.7092], ["Al", 0.0344, 0.5174, 0.8656], ["Al", 0.8246, 0.6185, 0.6813], ["O", 0.176, 0.4956, 0.6803], ["Al", 0.8638, 0.4216, 0.6342], ["O", 0.6428, 0.0269, 0.7449], ["Al", 0.194, 0.6367, 0.7029], ["O", 0.6915, 0.8688, 0.59], ["Al", 0.6454, 0.0697, 0.6843], ["O", 0.9101, 0.217, 0.6976], ["O", 0.813, 0.0811, 0.9415], ["O", 0.8386, 0.5003, 0.5913], ["Al", 0.6469, 0.7924, 0.546], ["Al", 0.7213, 0.033, 0.5911], ["O", 0.5205, 0.2558, 0.758], ["Al", 0.1661, 0.1245, 0.9295], ["O", 0.6184, 0.2276, 0.5017], ["O", 0.0017, 0.9703, 0.684], ["O", 0.6166, 0.1685, 0.9805], ["O", 0.4364, 0.8662, 0.973], ["O", 0.0993, 0.1482, 0.5623], ["Al", 0.1789, 0.3891, 0.7911], ["O", 0.9155, 0.6515, 0.7937], ["O", 0.775, 0.682, 0.6358], ["O", 0.7997, 0.407, 0.851], ["O", 0.9271, 0.5015, 0.6757], ["Al", 0.2798, 0.6566, 0.5541], ["O", 0.1706, 0.7126, 0.8028], ["O", 0.0801, 0.5968, 0.7363], ["Al", 0.0417, 0.2523, 0.6014], ["Al", 0.7847, 0.2351, 0.6643], ["O", 0.1589, 0.1606, 0.7035], ["O", 0.6488, 0.6062, 0.8631], ["O", 0.1484, 0.5889, 0.8833], ["O", 0.3825, 0.4465, 0.9071], ["O", 0.329, 0.2782, 0.6797], ["Al", 0.656, 0.8829, 0.73], ["O", 0.7907, 0.2928, 0.9276], ["Ga", 0.7935, 0.57, 0.8326], ["O", 0.8241, 0.2409, 0.7798], ["Al", 0.3593, 0.4748, 0.8571], ["O", 0.1972, 0.2828, 0.9248], ["Al", 0.6691, 0.1807, 0.7601], ["O", 0.5986, 0.6596, 0.9709], ["Al", 0.9961, 0.9796, 0.6285], ["Al", 0.0651, 0.6225, 0.7893], ["O", 0.847, 0.4993, 0.4976], ["O", 0.4562, 0.3417, 0.5578], ["O", 0.2341, 0.9871, 0.9356], ["O", 0.8925, 0.7225, 0.7077], ["O", 0.4884, 0.4714, 0.7031], ["O", 0.5033, 0.8363, 0.5446], ["O", 0.6489, 0.224, 0.814], ["Al", 0.3004, 0.7564, 0.8201], ["O", 0.7337, 0.3844, 0.6607], ["O", 0.6988, 0.5789, 0.7069], ["O", 0.679, 0.6432, 0.5505], ["O", 0.3574, 0.9039, 0.7028], ["O", 0.0089, 0.9836, 0.8266], ["O", 0.5194, 0.7578, 0.9054], ["Al", 0.8742, 0.7563, 0.7601], ["Al", 0.9081, 0.1921, 0.9237], ["O", 0.3796, 0.6286, 0.8487], ["O", 0.1472, 0.1275, 0.9849], ["O", 0.4111, 0.7031, 0.6519], ["Al", 0.9528, 0.0339, 0.8697], ["O", 0.8572, 0.9843, 0.6128], ["Ga", 0.2107, 0.0348, 0.5813], ["O", 0.7278, 0.8336, 0.5036], ["O", 0.7664, 0.0541, 0.5404], ["O", 0.6563, 0.6146, 0.4634], ["O", 0.0139, 0.3707, 0.5617], ["O", 0.3284, 0.6565, 0.7232], ["Al", 0.4778, 0.9553, 0.5787], ["Ga", 0.9141, 0.7434, 0.9023], ["O", 0.3024, 0.8281, 0.8694], ["Al", 0.7992, 0.9669, 0.4989], ["O", 0.7052, 0.0495, 0.4687], ["O", 0.6203, 0.1711, 0.8904], ["Al", 0.5142, 0.2861, 0.812], ["Al", 0.387, 0.8847, 0.5123], ["O", 0.7289, 0.7831, 0.7615], ["Al", 0.9431, 0.2463, 0.7497], ["O", 0.3632, 0.8911, 0.4586], ["Al", 0.3391, 0.3343, 0.9358], ["O", 0.7084, 0.1246, 0.6372], ["Ga", 0.1229, 0.4407, 0.5249], ["O", 0.4944, 0.0116, 0.4963], ["O", 0.4475, 0.9962, 0.8961], ["Al", 0.2164, 0.1871, 0.6561], ["Ga", 0.7907, 0.8451, 0.6337], ["O", 0.7649, 0.761, 0.9168], ["O", 0.9002, 0.2832, 0.6228], ["O", 0.1181, 0.9236, 0.6031], ["O", 0.4997, 0.6051, 0.7736], ["Al", 0.6171, 0.0841, 0.5158], ["O", 0.5522, 0.4658, 0.496], ["O", 0.2998, 0.6863, 0.9407], ["O", 0.4931, 0.0972, 0.6828], ["Al", 0.0825, 0.3748, 0.9399], ["Al", 0.0192, 0.1142, 0.6931], ["O", 0.0903, 0.1148, 0.4721], ["O", 0.3419, 0.1028, 0.7485], ["O", 0.8685, 0.1657, 0.8649], ["O", 0.744, 0.5288, 0.9321], ["Ga", 0.4268, 0.2061, 0.7172], ["Al", 0.5186, 0.8968, 0.9294], ["O", 0.9882, 0.2755, 0.9623], ["O", 0.2883, 0.4501, 0.7623], ["Al", 0.2997, 0.9687, 0.8886], ["O", 0.3721, 0.8487, 0.7878], ["O", 0.9115, 0.6115, 0.8699], ["O", 0.1902, 0.2312, 0.7943], ["O", 0.0705, 0.4854, 0.8139], ["O", 0.1586, 0.3038, 0.5018], ["O", 0.965, 0.8107, 0.638], ["O", 0.0287, 0.1082, 0.9086], ["Al", 0.1901, 0.1302, 0.7545], ["Al", 0.6514, 0.6604, 0.9167], ["Al", 0.6934, 0.5356, 0.5092], ["O", 0.7101, 0.9206, 0.6804], ["Al", 0.6322, 0.6559, 0.7496], ["O", 0.2547, 0.3753, 0.841], ["Al", 0.4181, 0.7629, 0.6987], ["O", 0.0187, 0.7207, 0.9459], ["Al", 0.4798, 0.1439, 0.8909], ["Al", 0.0467, 0.206, 0.5131], ["O", 0.3343, 0.9746, 0.5548], ["Al", 0.451, 0.5946, 0.6228], ["O", 0.6934, 0.5641, 0.7901], ["Al", 0.864, 0.3919, 0.5395], ["O", 0.1839, 0.6913, 0.5916], ["O", 0.9812, 0.4177, 0.902], ["Al", 0.3263, 0.9488, 0.754], ["O", 0.9299, 0.9378, 0.4801], ["Ga", 0.1582, 0.633, 0.9356], ["Al", 0.5744, 0.3458, 0.5278], ["O", 0.0749, 0.5513, 0.4911], ["O", 0.3626, 0.4676, 0.6233], ["O", 0.3735, 0.3504, 0.9875], ["O", 0.0541, 0.1268, 0.6375], ["Al", 0.3763, 0.4561, 0.5685], ["O", 0.2947, 0.755, 0.5139], ["O", 0.4208, 0.2069, 0.8439], ["O", 0.5946, 0.5425, 0.6277], ["O", 0.1354, 0.7557, 0.6776], ["Al", 0.7169, 0.5867, 0.5982], ["Al", 0.0019, 0.823, 0.6948], ["O", 0.1458, 0.4934, 0.9633], ["Al", 0.6929, 0.1763, 0.9349], ["O", 0.6941, 0.2013, 0.7073], ["Al", 0.1112, 0.7795, 0.622], ["Al", 0.4006, 0.5295, 0.7421], ["O", 0.4194, 0.6061, 0.5702], ["O", 0.017, 0.1122, 0.7534], ["O", 0.9014, 0.2636, 0.508]]}, "definitions": "The barrier for holes is the channel's valence edge less the insulator's, and that for electrons is the insulator's conduction edge less the channel's. By our own rule, the glass's valence edge passes over one filled level for every 20 anions, which in oxides usually puts it 0.2 to 0.7 eV under the highest, and with nitrogen can put it further. Its conduction edge passes over up to as many empty levels that are spread over fewer than ten atoms.", "run_times": ["r²SCAN and HSE06 on the channel's crystal in our DFT code (8 atoms): 322 s on 16 vCPUs (Intel Xeon).", "melt, quench and vibrations of the glass with PET-MAD, 6 runs (125 atoms): 2,882 to 3,469 s each on 4 vCPUs (AMD EPYC).", "r²SCAN relaxation of the glass in our DFT code, 6 runs (125 atoms): 82 to 259 s each on 16 vCPUs (AMD EPYC).", "levels of the glass in our DFT code, once with HSE06 and twice with dielectric-dependent PBE0, 6 runs (125 atoms): 186 to 327 s each on 16 vCPUs (AMD EPYC).", "melt and quench of the insulator on the channel with PET-MAD, 10 runs (270 atoms): 1,144 to 2,047 s each on 16 vCPUs (AMD EPYC).", "r²SCAN relaxation of the stack in our DFT code, 10 runs (270 atoms): 190 to 489 s each on 16 vCPUs (AMD EPYC, Intel Xeon)."]}